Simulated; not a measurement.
{"formula": "Sc3IrC4", "space_group": "C2/m", "property": "Bader charges", "method": {"name": "r²SCAN, with Bader's analysis of the density", "program": "our DFT code", "known_error": "In our tests on over 100 crystals, our DFT code's and VASP's mean charges of an element differed by 0.01 e in the median, and by about 0.3 e at most, in perchlorates, where our DFT code's match a calculation with all the electrons."}, "notes": ["A Bader charge is not an oxidation state: in a salt it's usually smaller, and in an alloy it also counts how the atoms share the space.", "Our own script averages the atoms' charges, and gives any maximum of the density on a bond between two like atoms of a non-metal or metalloid to those atoms.", "Electrons between the atoms, as in an electride, count as an atom's unless the density has a maximum there.", "The values leave out spin–orbit coupling."], "values": {"mean_charges_e": {"Sc": 1.69, "Ir": -0.32, "C": -1.19}, "mean_basin_volumes_Å3": {"Sc": 9.4, "Ir": 17.4, "C": 11.8}}, "structure": {"cell": {"a": 5.606, "b": 12.229, "c": 5.605, "beta": 104.78}, "sites": [["Sc", "4g", 0, 0.1896, 0], ["Sc", "4h", 0, 0.3087, 0.5], ["Sc", "4i", 0.238, 0, 0.7629], ["Ir", "4i", 0.271, 0, 0.2713], ["C", "8j", 0.081, 0.3713, 0.9186], ["C", "8j", 0.0816, 0.1277, 0.4188]], "relaxed_in": "r²SCAN", "starting_structure": "a measured one from the Crystallography Open Database"}, "ground_state": {"method": "r²SCAN", "program": "our DFT code", "energy_above_hull_meV_per_atom": 0, "magnetic_order": "none"}, "run_times": {"this_property": ["Our DFT code, r²SCAN single point with Bader charges (16 atoms, 480 k-points): 18 s on 16 vCPUs (AMD EPYC)."]}}